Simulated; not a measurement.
{"formula": "BaPr2Sc2O7", "space_group": "P4_2/mnm", "property": "point defect", "of": {"defect": "Mg on Pr's site"}, "method": {"name": "r²SCAN supercell at one k-point, searched from several starting structures in PBEsol, corrected for its size, and set against HSE06's band edges", "program": "VASP 6.6.1, with our DFT code for the band edges and the permittivity, and pydefect 0.10.1 for the correction", "known_error": "Twenty-four acceptors' levels were 0.26 eV from measured ones on average, and mostly too deep; formation energies were 0.5 eV off for Schottky and Frenkel pairs, nearly all in halides, and a like calculation of neutral oxygen vacancies was 0.8 eV off."}, "notes": ["Charges from +1 to −1 were calculated, in a supercell of 192 atoms whose images lie 11.6 Å apart. There, at one mean-value k-point, away from Γ, VASP relaxed ten defect structures with PBEsol, and then, with r²SCAN, the best at each charge that the defect held. A relaxation stops, often at its first step in the second functional, once it is predicted to gain under 4 meV more in the first or 8 meV in the second, and that gain is counted. One that runs out of steps may have up to 50 meV left. The size correction (after Kumagai and Oba) uses a static permittivity of 21.", "Only the nearest neighbours are listed, so longer bonds may be left out.", "The remaining notes are on the crystal's structure and ground state.", "Pr is calculated as trivalent, with its 4f electrons held in the core, so their moment and levels are left out. Its PAW file is pslibrary's, regenerated with an added f projector that was set by agreement with VASP.", "Pr's filled 4f level can really lie above the anions' bands, and narrow the gap greatly.", "The gap in r²SCAN is usually too narrow, unless a real 4f level lies inside it."], "caution": "Some of these results are doubtful; see the notes after them.", "values": {"stable_charges": null, "transition_levels": null, "formation_energy_with_fermi_level_at_valence_band_top_eV": null, "formation_energy_with_fermi_level_in_mid_gap_eV": null}, "structure": {"cell": {"a": 5.812, "c": 20.51}, "sites": [["Ba", "4f", 0.2408, 0.2408, 0], ["Pr", "8j", 0.2278, 0.2278, 0.1836], ["Sc", "8j", 0.2436, 0.2436, 0.3996], ["O", "4e", 0, 0, 0.0939], ["O", "4e", 0, 0, 0.3736], ["O", "4g", 0.283, 0.717, 0], ["O", "8h", 0, 0.5, 0.1116], ["O", "8j", 0.3087, 0.3087, 0.2918]], "relaxed_in": "r²SCAN", "starting_structure": "a calculated one from the Materials Project"}, "ground_state": {"method": "r²SCAN", "program": "our DFT code", "energy_above_hull_meV_per_atom": 0, "magnetic_order_without_4f_moments": "none"}, "notes_on_the_results": {"notes": ["The band edges are HSE06's, by our DFT code, 5.2 eV apart. Aligned by the mean electrostatic potential, HSE06's valence-band top lies 0.71 eV below r²SCAN's, and its conduction-band bottom 0.33 eV above r²SCAN's, whose gap is 4.13 eV with the supercell's settings. The 4f electrons of Pr are held in the core, so any band edge, level or trapping that they would bring is left out. Unless it is said below, a deep level stays put while those edges move, so its depth changes by that edge's shift.", "The defect's levels aren't settled, since at a charge of −1 a run didn't finish or didn't settle.", "The study goes on without counting those runs of the defect, so none of the numbers below is settled. As the Fermi level rises through the gap, the defect's charge goes from 0 to −1. (0/−1) lies 1.07 eV above the valence-band top and 4.11 eV below the conduction-band bottom: its hole traps itself on a single O (one with 1 Mg, 2 Pr and 1 Sc neighbours). That comes from the closed shell's own orbital, counted from the band edge, which avoids the self-interaction that spreads such a carrier. This level moves with that edge, so HSE06's shift is no part of its depth.", "At a charge of −1, it has 4 O at 2.01 to 2.51 Å, where Pr had 7 O at 2.32 to 2.62 Å (of which 3 O are now 2.96 to 3.48 Å away), and lies 0.7 Å off the site. At a charge of 0 the defect has the trapped hole. 85% of its orbital is on one O. The O's bond to Mg, of 2.01 Å, lengthens by 0.05 Å, its bond to Sc, of 2.40 Å, lengthens by 0.50 Å, and its 2 bonds to Pr, of 2.51 Å, lengthen by 0.19 Å. The O moves 0.34 Å relative to those neighbours.", "Formation energy, not settled: 0.95 eV with the Fermi level in mid-gap (2.47 eV at the valence-band top and −1.63 eV at the conduction-band bottom), under the conditions of growth that favour the defect most, with chemical potentials, counted from the elements at 0 K, of −4.85 eV for Mg and −7.56 eV for Pr, in equilibrium with O₂ gas at 1000 K and 1 bar, solid MgO from the Materials Project and solid BaSc₂O₄ from the Materials Project. Where the energy is below zero, the defect would form until it had moved the Fermi level. The competing phases have Pr only as trivalent, so a real phase with another valence could raise the defect's least cost.", "At a charge of 0 the defect can capture an electron from the conduction-band bottom, which frees 4.11 eV. Its luminescence isn't settled, since its levels aren't, so these numbers are only for information. The atoms then move, by 3.8 amu^½ Å in mass-weighted distance, and give 1.28 eV to phonons, so the emission peaks at 2.83 eV. Of that relaxation, 0.22 eV is the correction for the cell's size, mostly for the ions' polarisation beyond it. The motion and its forces are only those within the cell. By the forces that set off that motion, the phonons' mean energy is 45 meV, and so the Huang–Rhys factor is 28. That makes the band 0.57 eV wide at half its height in the cold, and 0.68 eV at 300 K. The two states' parabolas cross 1.6 eV up, which is the classical barrier to capture without light. Any error in HSE06's gap passes into these energies.", "At a charge of −1 at least one starting structure didn't settle, or rearranged the whole cell, and is left out. A real Pr ion may take a hole itself, and turn tetravalent, so a state or level that has holes on other atoms may not be real."]}, "run_times": {"this_property": ["Our DFT code, r²SCAN single point (48 atoms, 16 k-points): 26 s on 4 vCPUs (AMD EPYC).", "Our DFT code, HSE06 single point with band energies (48 atoms, 16 k-points, bands at 1 k-point): 3.0 min on 32 vCPUs (Intel Xeon).", "Our DFT code, r²SCAN single point with band energies (48 atoms, 36 k-points, bands at 4 k-points): 16 s on 16 vCPUs (AMD EPYC).", "Our DFT code, r²SCAN DFPT Γ-point phonons, permittivity and Born charges with their ground state (48 atoms, 16 k-points, 16-point k-mesh for the field's response in a reduced basis): 40 min on 16 vCPUs (AMD EPYC).", "pydefect, finite-size charge corrections, 18 runs: 3 to 5 s each on 4 vCPUs, summing to 70 s.", "Its runs, timed or not, include those on the perfect crystal, and any on an element, but not those behind its hull of competing phases."]}}